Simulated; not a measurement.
{"formula": "CuAl5Te8", "space_group": "P-42m", "property": "effective masses", "method": {"name": "r²SCAN+rVV10 without spin–orbit coupling or phonons, as the bare bands' conductivity masses, averaged over each edge's carriers at 300 K", "program": "The DFT code and BoltzTraP2 26.3.1", "known_error": "In our tests against HSE06 with spin–orbit coupling, r²SCAN's mean masses were 8% off for the electrons of 12 semiconductors and 13% off for the holes of nine, which were mostly too light."}, "notes": ["A carrier's mass is the harmonic mean over directions.", "The distance to the next band is the least at one k-point, among the states within 0.1 eV of the edge.", "Spin–orbit coupling on its heavy atoms can change the masses markedly.", "Spin–orbit coupling splits a degenerate valence top, and can make the holes' density-of-states mass lighter.", "The remaining notes are on the crystal's structure and ground state.", "r²SCAN+rVV10 puts Cu's and Ag's filled d levels too high, so such a compound's gap is typically 0.6 to 1.1 eV too narrow, and can close."], "caution": "Some of these results are doubtful; see the notes after them.", "values": {"electron_mass_mₑ": 0.48, "electron_masses_by_direction_mₑ": {"in the ab plane": 0.61, "along c": 0.34}, "electron_density_of_states_mass_mₑ": 0.47, "effective_density_of_conduction_states_at_300_K_per_cm3": 8.1e+18, "conduction_bottom_at": "Γ", "distance_to_the_next_conduction_band_eV": 0.12, "hole_mass_mₑ": 0.89, "hole_masses_by_direction_mₑ": {"in the ab plane": 0.6, "along c": 21}, "hole_density_of_states_mass_mₑ": 3.2, "effective_density_of_valence_states_at_300_K_per_cm3": 1.4e+20, "valence_top_at": "A", "distance_to_the_next_valence_band_eV": 0.0}, "structure": {"cell": {"a": 5.917, "c": 12.037}, "sites": [["Cu", "1a", 0, 0, 0], ["Al", "1b", 0.5, 0.5, 0.5], ["Al", "4m", 0, 0.5, 0.2441], ["Te", "4n", 0.2338, 0.2338, 0.3831], ["Te", "4n", 0.2593, 0.2593, 0.8839]], "relaxed_in": "r²SCAN+rVV10", "starting_structure": "a calculated one, made by putting other elements into a structure from the Materials Project or the Crystallography Open Database and relaxing it with the learned potential PET-OMat"}, "ground_state": {"method": "r²SCAN+rVV10", "program": "dft", "energy_above_hull_meV_per_atom": 8, "magnetic_order": "none"}, "notes_on_the_results": {"notes": ["Two bands meet at the valence top, to within 5 meV.", "With spin–orbit coupling the valence top is at Γ, so the holes' masses may differ from these.", "The remaining notes are on the crystal's structure and ground state.", "The crystal lies 8 meV per atom above another structure of this formula, one built by analogy with a form of CuIn₅Te₈, in space group C2."]}, "run_times": {"this_property": ["r²SCAN+rVV10 single point with band energies, 6 runs (14 atoms, 32 k-points): from 8 s (bands at 24 k-points) to 40 s (bands at 320 k-points) on 16 vCPUs (AMD EPYC), summing to 2.6 min.", "r²SCAN+rVV10 single point with band energies (14 atoms, 32 k-points, bands at 1 k-point): 12 s on 4 vCPUs (AMD EPYC).", "BoltzTraP2, band interpolation and Boltzmann transport (14 atoms, 9 bands, 601 irreducible k-points): 12 s on 4 vCPUs (AMD EPYC).", "Together these used 43 vCPU-minutes."]}}